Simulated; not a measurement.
{"formula": "Li10N3Br", "space_group": "P-6m2", "property": "spin–orbit splittings at the band edges", "method": {"name": "r²SCAN with spin–orbit coupling", "program": "dft", "known_error": "In our tests on 11 semiconductors with no atom heavier than tellurium, r²SCAN's split-off energies were typically 5% under the measured ones (in Carrier and Wei, arXiv:cond-mat/0403409), while its gaps are usually too narrow, and its spin splittings have had only one test against measurement (Sakano et al., arXiv:1205.3005)."}, "notes": ["The bands, and so the gap, were made self-consistent with spin–orbit coupling, with no atom moved.", "The remaining notes are on the crystal's structure and ground state.", "The gap in r²SCAN is typically 20 to 30% too narrow, by our tests."], "values": {"r²SCAN_gap_without_the_coupling_eV": 1.94, "r²SCAN_gap_with_the_coupling_eV": 1.94, "valence_top_at": "H", "conduction_bottom_at": "Γ", "valence_spin_splitting_meV": 9, "conduction_spin_splitting_meV": 0, "conduction_spin_splitting_coefficient_α_eV_Å": "under 0.05"}, "structure": {"cell": {"a": 7.363, "c": 3.846}, "sites": [["Li", "1a", 0, 0, 0], ["Li", "3j", 0.1653, 0.8347, 0], ["Li", "3j", 0.5547, 0.4453, 0], ["Li", "3k", 0.8415, 0.1585, 0.5], ["N", "3j", 0.8419, 0.1581, 0], ["Br", "1d", "1/3", "2/3", 0.5]], "relaxed_in": "r²SCAN", "starting_structure": "a calculated one from the Materials Project"}, "ground_state": {"method": "r²SCAN", "program": "dft", "energy_above_hull_meV_per_atom": 0, "magnetic_order": "none"}, "notes_on_the_results": {"notes": ["Without the coupling, neither edge is a threefold level that lies clear of the other bands, so no split-off energy is given.", "Spins at the valence edge: the band's two branches lie 8.8 meV apart. The edge is a valley away from the k-points at which time reversal makes them meet, so it has no linear coefficient. Of such points the band comes nearest to the edge at L, 129 meV lower, near which its branches part by 2αk, with α of 0.07 eV Å along [0 1 0] and next to nothing across it.", "Spins at the conduction edge: the band's two branches lie within 1 meV of each other. Near Γ they have no splitting that is linear in k, or one with a coefficient under 0.05 eV Å."]}, "run_times": {"this_property": ["r²SCAN+SOC single point with band energies (14 atoms, 54 k-points, with a search for the band edges over many further k-points): 14 s on 16 vCPUs (AMD EPYC)."]}}